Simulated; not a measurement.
{"formula": "ZnCr2S4", "space_group": "Fd-3m", "property": "the optical frequencies, with the atoms that move in each", "method": {"name": "lattice dynamics at Γ, starting from the crystal as relaxed in rev-vdW-DF2", "program": "VASP 6.6.1", "run_in": "rev-vdW-DF2", "as_run": ["VASP calculated the vibrations at Γ from displacements in rev-vdW-DF2, for the relaxed crystal, in its magnetic order and averaged over that order's domains."], "in_general": "The harmonic frequencies at the zone centre of the primitive cell are calculated in the ground state's own method and magnetic order, for a metal or an insulator. They leave out the longitudinal shift, anharmonicity and the rest of the zone, so they can't show that a crystal is stable. Against 15 or more crystals' measurements, r²SCAN's and HSE06's highest frequency was typically 2 or 3% off, more if soft. Our DFT code gives the force constants, or VASP the forces on displaced atoms, from which our own scripts take them. The scripts impose the crystal's symmetry and the acoustic sum rule, and find the modes."}, "notes": ["VASP calculated the vibrations at Γ from displacements in rev-vdW-DF2, for the relaxed crystal, in its magnetic order and averaged over that order's domains."], "values": {"lowest_optical_vibration_at_Γ_in_cm⁻¹": 113, "highest_vibration_at_Γ_without_the_longitudinal_shift_in_cm⁻¹": 379}, "structure": {"origin_choice": 2, "cell": {"a": 9.952}, "sites": [["Zn", "8a", 0.125, 0.125, 0.125], ["Cr", "16d", 0.5, 0.5, 0.5], ["S", "32e", 0.2599, 0.2599, 0.2599]], "relaxed_in": "rev-vdW-DF2", "starting_structure": "a measured one from the Crystallography Open Database"}, "notes_on_the_results": {"notes": ["Optical vibrations at Γ in cm⁻¹, each with the element that has the largest share of its kinetic energy: 113 (×3, 45% Zn), 130 (×3, 87% Zn), 133 (×3, 57% Cr), 190 (×2, 76% Cr), 238 (×3, 52% Cr), 241 (×3, 100% S), 254 (×2, 100% S), 267 (82% Cr), 286 (×3, 96% S), 301 (×3, 57% S), 307 (×2, 76% S), 324 (×3, 52% Cr), 345 (×3, 92% S), 371 (×3, 65% S), 376 (82% S), 379 (100% S). In a polar crystal these are the transverse frequencies.", "Each element's frequency in cm⁻¹, if one of its atoms moved in every primitive cell, all in step, with the other atoms held, as a root mean square over sites and directions: Zn 165, Cr 246 and S 284. The root mean square of all the frequencies at Γ, with the three acoustic ones as zero, is 260 cm⁻¹."]}, "run_times": {"this_calculation": ["VASP, rev-vdW-DF2 forces in one displaced cell for Γ phonons, 16 runs (28 atoms, 64 k-points, spin-polarised): 14 to 32 min each on 16 vCPUs, summing to 5.6 h."]}}